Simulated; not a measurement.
{"material": "amorphous Hf₉₀Al₅La₅ oxide", "nominal_atomic_percent": {"Al": 1.69, "Hf": 30.51, "La": 1.69, "O": 66.1}, "how_its_cells_were_made": "The learned potential PET-MAD-S 1.6 cooled 6 melts of about 99 atoms (starting temperature 4300 to 4500 K) at 94 to 99 K/ps, with its pressure corrected to DFT's, to 45% of their starting temperature, and then to 300 K in a few ps. VASP, in r²SCAN+rVV10 without spin, then relaxed each glass's atoms and volume at 0 K. Springs kept the hot anions from pairing. So fast a quench leaves more disorder than a real glass has, and the composition may really crystallise or unmix.", "cell": "Number 4 of 6. One cell's values scatter about the glass's.", "atoms_in_the_cell": {"Al": 2, "Hf": 30, "La": 2, "O": 66}, "structure": {"method": "A learned potential's quench, last relaxed in r²SCAN+rVV10 by our DFT code.", "cubic_cell_side_angstrom": 10.631, "positions_angstrom": {"Al": [[1.63, 2.49, 5.96], [0.23, 0.04, 4.77]], "Hf": [[5.94, 0.26, 0.55], [4.76, 7.78, 3.58], [0.99, 9.37, 2.21], [8.73, 8.38, 6.79], [3.45, 0.39, 8.23], [3.72, 0.34, 5.09], [4.84, 3.4, 0.05], [4.49, 3.11, 3.64], [0.65, 5.46, 6.84], [6.94, 0.74, 6.53], [7.44, 6.14, 4.76], [1.94, 8.47, 6.22], [8.2, 2.1, 9.41], [9.68, 6.44, 1.59], [5.83, 4.18, 7.34], [0.5, 3.03, 9.62], [3.14, 5.65, 9.05], [3.52, 5.5, 5.4], [7.33, 1.41, 3.52], [8.39, 8.96, 3.27], [8.67, 5.74, 9.02], [3.86, 8.54, 0.36], [9.11, 3.12, 6.4], [0.87, 8.34, 9.63], [6.37, 6.71, 0.26], [0.19, 0.48, 7.87], [2.66, 1.08, 0.67], [8.45, 9.1, 10.28], [2.56, 5.95, 1.77], [7.76, 3.89, 1.58]], "La": [[0.46, 2.88, 2.8], [5.33, 8.04, 7.6]], "O": [[4.59, 9.63, 4.0], [2.18, 0.95, 6.65], [3.23, 4.88, 3.38], [9.68, 6.64, 7.46], [7.26, 10.59, 2.08], [8.17, 5.57, 0.39], [7.53, 4.59, 6.17], [4.76, 3.78, 5.59], [10.3, 9.26, 0.53], [8.83, 1.16, 7.41], [5.34, 1.37, 4.27], [9.99, 10.32, 3.32], [7.76, 2.18, 5.3], [5.93, 4.82, 0.98], [7.65, 10.34, 4.76], [6.77, 2.46, 7.92], [4.75, 7.09, 1.63], [5.44, 5.95, 4.47], [10.15, 6.81, 10.19], [4.92, 0.89, 6.83], [4.35, 5.81, 7.28], [4.47, 1.35, 9.96], [2.57, 7.95, 2.4], [1.79, 9.81, 4.53], [9.34, 3.33, 0.16], [4.18, 10.33, 1.35], [8.1, 7.92, 1.35], [4.12, 9.45, 9.2], [0.15, 1.79, 5.06], [3.33, 4.8, 0.32], [9.72, 9.17, 8.62], [4.0, 2.44, 1.67], [9.18, 3.85, 8.36], [3.65, 7.53, 5.3], [1.93, 1.36, 9.29], [1.44, 6.61, 5.47], [1.51, 0.71, 2.25], [10.45, 9.69, 6.21], [4.28, 3.85, 8.8], [1.48, 2.8, 0.69], [0.43, 2.55, 7.43], [6.4, 3.21, 2.96], [7.13, 7.13, 6.5], [6.72, 5.18, 8.91], [8.91, 7.74, 4.87], [2.17, 4.17, 6.23], [8.84, 2.47, 2.66], [2.76, 2.15, 4.44], [3.6, 9.5, 6.65], [1.27, 4.74, 8.81], [1.9, 7.1, 7.94], [7.61, 7.55, 9.27], [0.71, 5.3, 1.91], [6.75, 2.4, 0.3], [6.74, 7.84, 3.59], [1.59, 9.61, 8.17], [2.03, 9.62, 0.29], [7.18, 9.58, 7.35], [10.21, 4.45, 5.49], [10.05, 1.24, 9.59], [6.06, 8.91, 0.21], [4.72, 6.92, 9.68], [2.29, 7.08, 10.54], [10.3, 7.89, 2.75], [7.55, 0.21, 9.85], [8.45, 5.39, 2.94]]}}, "density": {"method": "The volume that VASP's r²SCAN+rVV10 gave after the learned potential's quench.", "known_error": "It was 4% from the measured density (root mean square) in 45 oxide glasses and dense films.", "g_per_cm3": 9.32}, "thermal_conductivity": {"method": "Calculated by the harmonic theory of Allen and Feldman, in r²SCAN+rVV10 without spin, by our plane-wave PAW DFT code. That relaxed the cell's atoms again at its volume, to 0.003 eV/Å, and found its force constants by perturbation theory, at 500 eV and Γ. They were interpolated to 4×4×4 wavevectors, with the long-ranged forces of the Born charges. A mode's diffusivity sums its couplings to the others by the heat flux, and we gave that sum's delta function a Gaussian's standard deviation of 1.2 meV, which is four spacings of the lower half of the modes. The modes have Bose–Einstein statistics, and the structure is frozen at every temperature. Anharmonicity, the long free paths of sound waves, any electrons' heat and a film's interfaces are left out.", "known_error": "It usually reads low, and it failed its check on films. For about 55 bulk oxide glasses at room temperature, it gave a median 0.8 of the measured value, and 0.65 to 1.1 for eight in ten. About a quarter of those were measured as diffusivities, which we multiplied by our own heat capacities. For 19 oxide and nitride films the median was 0.8 too, but that range was 0.5 to 1.6, and it predicted the changes between one laboratory's films no better than assuming none. In–Zn and In–Ga–Zn oxides read 0.45 to 0.75, and no oxide of Hf or Zr could be checked. Other temperatures are nearly unchecked, and the cold values can be much lower still, as Si₃N₄'s was at 100 K.", "at_300_k_w_per_m_k": 0.873, "along_x_y_and_z_at_300_k_w_per_m_k": [0.874, 0.909, 0.837], "by_temperature_w_per_m_k": {"100 K": 0.412, "150 K": 0.579, "200 K": 0.709, "250 K": 0.804, "300 K": 0.873, "400 K": 0.959, "500 K": 1.01, "600 K": 1.04}}, "dielectric_response": {"method": "Perturbation theory in r²SCAN+rVV10 by our DFT code, on a shifted 2×2×2 mesh, with the ions' part from the harmonic modes at Γ. One soft mode can dominate that part in a cell.", "known_error": "These weren't themselves checked against measurements. In 356 oxide cells both constants were a median 2% above those of a method in VASP, whose static constant erred by about 25% against measured oxides. That one was 1.6 to 1.8 times too high for five of nine films with much La or Zr, and only 0.4 to 0.6 of the four highest measured constants, those of Nb₂O₅, SrTa₂O₆, LaLuO₃ and a bismuth borate.", "electronic_dielectric_constant": 4.43, "static_dielectric_constant": 21.0, "mean_born_charges_e": {"Al": 2.99, "Hf": 5.0, "La": 4.39, "O": -2.5}}, "run_times": ["r²SCAN+rVV10 relaxation, perturbation theory with a field and Allen–Feldman sums in our DFT code (100 atoms): 897 s on 16 vCPUs (AMD EPYC)."]}